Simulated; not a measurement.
{"formula": "ScNiZn2", "space_group": "Cmcm", "property": "plasma frequency and Fermi velocity", "method": {"name": "r²SCAN", "program": "The DFT code and BoltzTraP2 26.3.1", "known_error": "In our tests on 28 metals, its plasma frequencies missed the measured ones by 13% in the median and were mostly too high, most of all in the magnets Fe and FeSn, at 1.7 and 2.6 times the measured."}, "notes": ["BoltzTraP2 interpolated the bands from 816 irreducible k-points. The sums over the Fermi surface are at 300 K, without spin–orbit coupling. The plasma frequency is Drude's, unscreened. All electrons are taken to have one mean free path λ, which isn't calculated. Correlations that make electrons heavier are left out."], "values": {"plasma_frequency_eV": 4.5, "rms_fermi_velocity_1e5_m_per_s": 4.7, "resistivity_times_mean_free_path_1e-16_ohm_m2": 12.2, "lowest_plasma_frequency_eV": 3.08, "highest_plasma_frequency_eV": 5.07, "resistivity_times_mean_free_path_along_best_axis_1e-16_ohm_m2": 9.28, "resistivity_times_mean_free_path_along_worst_axis_1e-16_ohm_m2": 23.1}, "structure": {"cell": {"a": 3.914, "b": 8.806, "c": 6.988}, "sites": [["Sc", "4c", 0, 0.0648, 0.25], ["Ni", "4c", 0, 0.7769, 0.25], ["Zn", "8f", 0, 0.3571, 0.0559]], "relaxed_in": "r²SCAN", "starting_structure": "a calculated one from the Open Quantum Materials Database"}, "ground_state": {"method": "r²SCAN", "program": "dft", "energy_above_hull_meV_per_atom": 10, "magnetic_order": "none"}, "notes_on_the_results": {"notes": ["The plasma frequency is 5.07 eV along a, 5.05 along c and 3.08 along b, with a root mean square of 4.50. On their own k-mesh, these sums have 0.53 states per eV and atom at the Fermi level.", "The resistivity times λ is 9.28 × 10⁻¹⁶ Ω m² along a, 10.6 along c and 23.1 along b, with a harmonic mean of 12.2."]}, "run_times": {"this_property": ["r²SCAN single point with band energies (8 atoms, 400 k-points, bands at 144 k-points): 22 s on 4 vCPUs (AMD EPYC).", "r²SCAN single point with band energies, 4 runs (8 atoms, 400 k-points): from 9 s (bands at 315 k-points) to 13 s (bands at 320 k-points) on 16 vCPUs (AMD EPYC), summing to 45 s.", "BoltzTraP2, band interpolation and Boltzmann transport, 3 runs (8 atoms, 6 bands): from 4 s (144 irreducible k-points) to 7 s (816 irreducible k-points) on 4 vCPUs (Intel Xeon), summing to 16 s.", "Together these used 15 vCPU-minutes."]}}